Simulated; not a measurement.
{"formula": "RbSm(CO3)2", "space_group": "C2/c", "property": "orbital make-up of the electronic states", "method": {"name": "r²SCAN, with Löwdin's projections of the states", "program": "our DFT code", "known_error": "In our tests on 61 crystals, our DFT code and VASP agreed within 0.05 eV on a centre and 1 point on a share nine times in ten, but another choice of orbitals often changes a share by 10 to 60% of itself, and typically moves a centre by 0.1 eV, or by 0.3 for an early metal's d and 0.7 for a metal's p."}, "notes": ["Our DFT code projects the states on free atoms' orbitals, made orthogonal by Löwdin's method, and our own script averages over energy, so counts and shares are approximate.", "A shell's centre is the mean energy of the middle 80% of its filled states, over all its element's atoms, and its marks are the means around their 10% and 90% points. Its count includes its share of the bonds, so a formally empty shell has one too.", "What a shell has below the lowest energy that is counted, as in the 2s bands of N, O and F, is left out, so its count can be short.", "Energies are from the valence-band top, and states are counted down to −12 eV, or −17 for Rb 4p. A shell may have gaps between its marks, so its centre is a mean and needn't be a level. Weight in a distant band can pull a mark far out, and the centre too.", "The shares of the highest filled and the lowest empty state are means over any states that are degenerate with them. Those within 0.3 eV can differ, since a flatter band nearby can outweigh that state.", "The rest of the states lies in shells that aren't named, such as most elements' outer s, or in no orbital, as between the atoms. Most metals' empty p shells aren't projected on, so their neighbours' counts and shares take in part of that weight.", "The d shell of Sm is wide enough to take in part of the neighbours' states, so its weight in the filled states can be too high.", "These states are calculated without spin–orbit coupling, which would split Rb 4p.", "The remaining notes are on the crystal's structure and ground state.", "Sm is calculated as trivalent, with its 4f electrons held in the core, so their moment and levels are left out. Its PAW file is pslibrary's, regenerated with an added f projector that was set by agreement with VASP.", "Sm's empty 4f level may really lie below the conduction band, and narrow the gap.", "The gap in r²SCAN is usually too narrow, unless a real 4f level lies inside it."], "values": {"filled_shells": {"Rb 4p": {"electrons_per_atom": 6.0, "centre_eV": -8.7, "lower_mark_eV": -8.8, "upper_mark_eV": -7.9}, "Sm 5d": {"electrons_per_atom": 1.2, "centre_eV": -3.91, "lower_mark_eV": -7.6, "upper_mark_eV": -0.9}, "C 2p": {"electrons_per_atom": 1.4, "centre_eV": -5.78, "lower_mark_eV": -6.6, "upper_mark_eV": -5.3}, "O 2p": {"electrons_per_atom": 4.8, "centre_eV": -2.97, "lower_mark_eV": -6.9, "upper_mark_eV": -0.6}}, "shares_within_0.3_eV_of_the_valence_band_top_percent": {"O 2p": 97, "Sm 5d": 1, "the rest": 1}, "shares_within_0.3_eV_of_the_conduction_band_bottom_percent": {"Sm 5d": 62, "C 2p": 27, "O 2p": 8, "the rest": 3}, "shares_of_the_highest_filled_state_percent": {"O 2p": 97, "Sm 5d": 2, "the rest": 1}, "shares_of_the_lowest_empty_state_percent": {"Sm 5d": 65, "C 2p": 28, "O 2p": 5, "the rest": 2}}, "structure": {"cell": {"a": 8.803, "b": 9.589, "c": 7.154, "beta": 111.08}, "sites": [["Rb", "4e", 0, 0.1159, 0.25], ["Sm", "4e", 0, 0.5982, 0.25], ["C", "8f", 0.2279, 0.3786, 0.2531], ["O", "8f", 0.0865, 0.3829, 0.107], ["O", "8f", 0.1738, 0.2212, 0.73], ["O", "8f", 0.2407, 0.0212, 0.6198]], "relaxed_in": "r²SCAN", "starting_structure": "a calculated one from the Materials Project"}, "ground_state": {"method": "r²SCAN", "program": "our DFT code", "energy_above_hull_meV_per_atom": 0, "magnetic_order_without_4f_moments": "none"}, "notes_on_the_results": {"notes": ["The highest energy at which Rb 4p holds most of the states is −8.51 eV, and the next band begins 0.15 eV above that."]}, "run_times": {"this_property": ["Our DFT code, r²SCAN single point with density of states (20 atoms, 4×4×4 k-mesh, 9×9×9 k-mesh for the density of states): 28 s on 16 vCPUs (AMD EPYC)."]}}